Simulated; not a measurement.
{"formula": "Ge3N4", "space_group": "I-43d", "property": "band gap under pressure", "method": {"name": "r²SCAN, from cells of slightly less and more volume with the shape and atoms relaxed, at 0 K", "program": "dft", "known_error": "In our tests of r²SCAN on nine mostly stiff crystals without moments, the gap's dE/d ln V was on average 1.0 eV from the measured one and its dE/dP 7 meV per GPa, though a soft crystal's error per GPa can be many times that."}, "notes": ["The remaining notes are on the crystal's structure and ground state.", "A real form can lie above another if it is made at high pressure or temperature. DFT can also misrank two forms, as r²SCAN puts rutile above anatase, and hcp Co above bcc.", "The gap in r²SCAN is typically 20 to 30% too narrow, by our tests."], "caution": "The crystal's structure or ground state is in some doubt; see the notes after the results.", "structure": {"cell": {"a": 6.806}, "sites": [["Ge", "12a", 0.375, 0, 0.25], ["N", "16c", 0.2227, 0.2227, 0.2227]], "relaxed_in": "r²SCAN", "starting_structure": "a calculated one from the Alexandria database"}, "values": {"gap_slope_with_pressure_meV_per_GPa": 56.7, "gap_slope_with_log_volume_eV": -11.7, "least_direct_gap_slope_with_log_volume_eV": -11.3, "hydrostatic_bulk_modulus_GPa": 206}, "measured": ["Measured on Ge3N4 (Fd-3m): bulk modulus 295 GPa (powder, high-pressure equation of state).", "Measured on Ge3N4 (γ, Fd-3m): bulk modulus 296 GPa.", "Measured on Ge3N4 (γ, spinel, Fd-3m): bulk modulus 295 GPa (equation of state)."], "ground_state": {"method": "r²SCAN", "program": "dft", "energy_above_hull_meV_per_atom": 58, "band_gap_eV": 2.4, "magnetic_order": "none"}, "notes_on_the_results": {"notes": ["With 2% less and more volume (steps of 0.02 in ln V), and the shape and atoms relaxed, the pressure changes by +4.24 and −4.00 GPa, which is a bulk modulus of 206 GPa.", "The r²SCAN gap changes by +233 meV when squeezed and by −234 meV when stretched, so dE/d ln V is −11.68 eV and dE/dP is 56.7 meV per GPa.", "The least direct gap changes by +225 meV when squeezed and by −228 meV when stretched, so its dE/d ln V is −11.31 eV and its dE/dP is 54.9 meV per GPa.", "The remaining notes are on the crystal's structure and ground state.", "The crystal lies 58 meV per atom above another structure of this formula, one from the Materials Project in space group P31c."]}, "run_times": {"this_property": ["r²SCAN relaxation in a fixed cell, 3 runs (14 atoms, 7×7×7 k-mesh): from 7 s (1 step) to 9 s (3 steps) on 16 vCPUs (AMD EPYC), summing to 24 s.", "r²SCAN single point with band energies, 5 runs (14 atoms, 4×4×4 k-mesh): from 11 s (bands at 23 k-points) to 11 s (bands at 24 k-points) on 4 vCPUs (AMD EPYC), summing to 55 s.", "Together these used 10 vCPU-minutes."]}}